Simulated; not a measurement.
{"formula": "V2W3Mo", "space_group": "C2/m", "property": "relaxed structure and formation energy", "method": {"name": "r²SCAN", "program": "our DFT code", "known_error": "On alloys and other crystals with few anions or none in our tests, it missed measured formation enthalpies by 0.05 eV per atom and volumes by 1.5% on average. Its competing phases and elements may have used any of our builds. Put on one zero, their energies agreed within 0.13 meV per atom in nine of ten, but about one magnetic run in fifty ended in another state."}, "notes": ["A learned potential took the relaxation's first steps, and DFT finished it. No distortion of lower symmetry was looked for, except any that an order of spins or orbitals brings, so the crystal may be unstable against one.", "The values with spin–orbit coupling rest on a further run, with no atom moved. All the others leave it out. In our tests on six compounds, our DFT code and VASP differed by 0.01 eV per atom on average in the coupling's effect on the formation energy.", "The hull is built from a list of measured and predicted phases of these elements, in the same method. Most of those were relaxed by a learned potential and then loosely by DFT, which in a few left the potential's cell as it was.", "In our tests the cohesive energies of 22 transition metals missed by 0.4 eV per atom on average, and a compound carries its elements' errors in proportion.", "The states at the Fermi level are averaged over about 0.1 eV.", "A label such as V1 counts that element's sites, in the structure's order.", "The formation energy is relative to bcc V, bcc W and bcc Mo.", "Our list of phases has no other structure of this formula, so none was compared."], "values": {"formation_energy_eV_per_atom": -0.081, "energy_above_hull_meV_per_atom": 26, "cohesive_energy_eV_per_atom": 6.56, "band_gap_eV": 0.0, "states_at_fermi_level_per_eV_per_atom": 0.48, "unenhanced_sommerfeld_coefficient_mJ_per_K2_per_mol_of_atoms": 1.14, "density_g_per_cm3": 13.87, "volume_Å3_per_atom": 14.96, "magnetic_order": "none", "formation_energy_with_spin_orbit_eV_per_atom": -0.071, "band_gap_with_spin_orbit_eV": 0.0, "states_at_fermi_level_with_spin_orbit_per_eV_per_atom": 0.49, "dimensions_of_bonding": 3, "is_polar": false, "nearest_neighbours_Å": {"V–V": 2.63, "V–Mo": 2.65, "V–W": 2.66, "W–Mo": 2.69}, "neighbours": {"V1": "4 Mo (2 at 2.65 and 2 at 2.69 Å), 4 W (2 at 2.66, 1 at 3.04 and 1 at 3.10 Å) and 6 V (2 at 2.68 and 4 at 3.09 to 3.12 Å)", "V2": "7 V (4 at 2.63 to 2.68 and 3 at 3.09 to 3.11 Å), 6 W (4 at 2.66 to 2.68 and 2 at 3.02 to 3.13 Å) and 1 Mo at 3.11 Å", "W1": "2 Mo at 2.71 Å, 10 W (6 at 2.72 and 4 at 3.10 to 3.12 Å) and 2 V at 3.10 and 3.13 Å", "W2": "3 V (2 at 2.68 and 1 at 3.04 Å), 3 Mo (2 at 2.69 and 1 at 3.17 Å) and 8 W (4 at 2.72 to 2.74 and 4 at 3.10 to 3.12 Å)", "W3": "5 V (4 at 2.66 and 1 at 3.02 Å), 8 W (4 at 2.72 and 4 at 3.10 to 3.21 Å) and 1 Mo at 3.13 Å", "Mo": "5 V (2 at 2.65, 2 at 2.69 and 1 at 3.11 Å), 6 W (4 at 2.69 to 2.71 and 2 at 3.13 to 3.17 Å) and 3 Mo (1 at 3.02 and 2 at 3.11 Å)"}, "lowest_mixture_of_other_formulas": [{"formula": "VW2", "space_group": "I4/mmm", "share_of_atoms": 0.5, "formation_energy_eV_per_atom": -0.096, "structure_is_from": "OQMD"}, {"formula": "VWMo", "space_group": "I4mm", "share_of_atoms": 0.5, "formation_energy_eV_per_atom": -0.117, "structure_is_from": "OQMD"}], "energy_above_that_mixture_meV_per_atom": 26}, "structure": {"cell": {"a": 15.81, "b": 3.107, "c": 8.75, "beta": 123.38}, "sites": [["V", "4i", 0.0845, 0, 0.2085], ["V", "4i", 0.2502, 0, 0.6218], ["W", "4i", 0.0826, 0, 0.7084], ["W", "4i", 0.2482, 0, 0.1271], ["W", "4i", 0.4134, 0, 0.5427], ["Mo", "4i", 0.4178, 0, 0.0387]], "relaxed_in": "r²SCAN", "before_relaxation": {"source": "a calculated one from the Alexandria database", "space_group": "C2/m", "cell": {"a": 15.902, "b": 3.126, "c": 8.802, "beta": 123.42}, "sites": [["V", "4i", 0.0845, 0, 0.2084], ["V", "4i", 0.2504, 0, 0.622], ["W", "4i", 0.0824, 0, 0.7082], ["W", "4i", 0.2482, 0, 0.1271], ["W", "4i", 0.4132, 0, 0.5427], ["Mo", "4i", 0.4181, 0, 0.0389]]}}, "notes_on_the_results": {"notes": ["No lower state came from starting with parallel or opposed spins."]}, "run_times": {"relaxation_and_ground_state": ["The learned potential PET-OMat, first guess at the structure, which DFT may not use (12 atoms): 12 s on 4 vCPUs (AMD EPYC).", "Our DFT code, r²SCAN single point, 2 runs (12 atoms): 16 s (192 k-points, light settings) and 17 s (60 k-points, spin-polarised) on 4 vCPUs (AMD EPYC).", "Our DFT code, r²SCAN single point, 9 runs: from 8 s (12 atoms, 192 k-points, spin-polarised, light settings) to 47 s (24 atoms, 96 k-points, spin-polarised, light settings) on 16 vCPUs (AMD EPYC), summing to 2.6 min.", "Our DFT code, r²SCAN relaxation, 2 runs (12 atoms): 15 s (216 k-points, 5 steps) and 18 s (540 k-points, 4 steps) on 16 vCPUs (AMD EPYC).", "Our DFT code, r²SCAN single point with band energies (12 atoms, 324 k-points, bands at 347 k-points): 20 s on 16 vCPUs (AMD EPYC).", "Our DFT code, r²SCAN single point with density of states (12 atoms, 120 k-points, 960-point k-mesh for the density of states): 13 s on 16 vCPUs (AMD EPYC).", "Our DFT code, r²SCAN+SOC single point with density of states (12 atoms, 120 k-points, 960-point k-mesh for the density of states): 50 s on 16 vCPUs (AMD EPYC).", "Together these used 76 vCPU-minutes."]}}